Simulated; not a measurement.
{"formula": "CaAg2(SeO3)2", "space_group": "C2/m", "property": "Bader charges", "method": {"name": "r²SCAN, with Bader's analysis of the density", "program": "our DFT code", "known_error": "In our tests on over 100 crystals, our DFT code's and VASP's mean charges of an element differed by 0.01 e in the median, and by about 0.3 e at most, in perchlorates, where our DFT code's match a calculation with all the electrons."}, "notes": ["A Bader charge is not an oxidation state: in a salt it's usually smaller, and in an alloy it also counts how the atoms share the space.", "Our own script averages the atoms' charges, and gives any maximum of the density on a bond between two like atoms of a non-metal or metalloid to those atoms.", "The remaining notes are on the crystal's structure and ground state.", "r²SCAN puts Cu's and Ag's filled d levels too high, so such a compound's gap is typically 0.8 to 1.5 eV too narrow, and can close."], "structure": {"cell": {"a": 8.787, "b": 5.734, "c": 7.022, "beta": 116.57}, "sites": [["Ag", "4i", 0.1767, 0, 0.6019], ["Ca", "2a", 0, 0, 0], ["Se", "4i", 0.4219, 0, 0.2535], ["O", "4i", 0.2744, 0, 0.9989], ["O", "8j", 0.0565, 0.2702, 0.2784]], "relaxed_in": "r²SCAN", "starting_structure": "a calculated one from the Alexandria database"}, "values": {"mean_charges_e": {"Ag": 0.69, "Ca": 1.66, "Se": 1.96, "O": -1.16}, "mean_basin_volumes_Å3": {"Ag": 17.8, "Ca": 12.1, "Se": 14.0, "O": 13.8}}, "ground_state": {"method": "r²SCAN", "program": "our DFT code", "energy_above_hull_meV_per_atom": 78, "magnetic_order": "none"}, "run_times": {"this_property": ["Our DFT code, r²SCAN single point with Bader charges (11 atoms, 245 k-points): 19 s on 4 vCPUs (AMD EPYC)."]}}